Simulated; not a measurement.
{"formula": "Cu2ZnSiSe4", "space_group": "Pmn2_1", "property": "point defect", "of": {"defect": "N on Se's site", "site": ["Se", "2a", 0, 0.6813, 0.3471]}, "method": {"name": "HSE06 supercell at one k-point, with the atoms relaxed from where r²SCAN left them after a search in PBEsol, and corrected for its size, with r²SCAN's changes of energy in a larger supercell of 160 atoms", "program": "VASP 6.6.1, with our DFT code for the band gap and the permittivities, and pydefect 0.10.1 for the correction", "known_error": "Only two deep acceptors' levels were checked, which were 0.06 and 0.13 eV deeper than measured; it binds localised holes less deeply than our study in r²SCAN, by up to 2 eV in the widest gaps; those tests had no larger supercell and no relaxation in the hybrid."}, "notes": ["Only the nearest neighbours are listed, so longer bonds may be left out. An element's sites are numbered in the order in which the structure lists them.", "The remaining notes are on the crystal's structure and ground state.", "r²SCAN puts Cu's and Ag's filled d levels too high, so such a compound's gap is typically 0.6 to 1.1 eV too narrow, and can close."], "caution": "Some of these results are doubtful; see the notes after them.", "structure": {"cell": {"a": 7.738, "b": 6.772, "c": 6.452}, "sites": [["Cu", "4b", 0.2478, 0.1732, 0], ["Zn", "2a", 0, 0.3484, 0.4898], ["Si", "2a", 0, 0.6687, 0.9899], ["Se", "2a", 0, 0.3493, 0.8726], ["Se", "2a", 0, 0.6813, 0.3471], ["Se", "4b", 0.2399, 0.8369, 0.8703]], "relaxed_in": "r²SCAN", "starting_structure": "a calculated one from the Materials Project"}, "values": {"host_band_gap_eV": 1.75, "stable_charges": [0, -1], "further_charges_may_be_stable": true, "transition_levels": [{"charges": "0/-1", "above_valence_band_eV": null, "below_conduction_band_eV": null}]}, "ground_state": {"method": "r²SCAN", "program": "our DFT code", "energy_above_hull_meV_per_atom": 4, "magnetic_order": "none"}, "notes_on_the_results": {"notes": ["Charges from +1 to −1 were calculated, in a supercell of 64 atoms whose images lie 12.1 Å apart. There, at one mean-value k-point, away from Γ, VASP relaxed 56 defect structures with PBEsol, and then, with r²SCAN, the best at each charge that the defect held. A relaxation stops, often at its first step in the second functional, once it is predicted to gain under 4 meV more in the first or 8 meV in the second, and that gain is counted. One that runs out of steps may have up to 50 meV left. The size correction (after Kumagai and Oba) uses a static permittivity of 9.5 to 10.4 by axis. Each of three sites of Se had its own search through the charges. The numbers here are for the site Se2, on which the defect costs least in r²SCAN, to within 0.05 eV, at a charge of 0.", "VASP then relaxed the perfect cell and three of the defect's structures in HSE06, on the same lattice. The perfect cell's atoms moved by up to 0.03 Å, which gained 0.09 eV, and the defect's structures were given the same moves beforehand. The valence-band top is the perfect cell's highest level, moved by r²SCAN's step from its k-point to the true top. The gap of 1.75 eV is HSE06's by our DFT code on r²SCAN's structure, plus the 0.07 eV by which relaxing widened it at the cell's k-point.", "With r²SCAN, VASP also relaxed the states that are stable or nearly so in a larger supercell, of 160 atoms whose images lie 15.5 Å apart, and corrected them likewise. That changed their energies by −0.01 eV at 0 and −0.01 eV at −1. HSE06 wasn't run in that cell, and its energies at those charges are given the same changes.", "As the Fermi level rises through the gap, the defect's charge goes from 0 to −1. (0/−1) isn't settled: at a charge of 0, the study in r²SCAN, with self-interaction taken out, traps its hole, and the hybrid binds it less than that study does, and by under 0.6 eV if at all, starting from a structure from that study. It isn't known whether the defect can turn positive.", "Counting from the valence-band top, the study from r²SCAN's energies, in HSE06's gap of 1.68 eV on r²SCAN's structure, has (0/−1) at 0.38 eV. That study's energy at a charge of 0 isn't plain r²SCAN's, whose self-interaction tends to spread a carrier. The trapped hole's energy is taken from its orbital, as calculated in the same structure without that carrier.", "At a charge of −1, it has 1 Si at 1.67 Å, 1 Zn at 1.96 Å and 2 Cu at 2.00 Å, where Se had 1 Si at 2.29 Å, 2 Cu at 2.41 Å and 1 Zn at 2.43 Å, and lies 0.3 Å off the site.", "The defect's own relaxation in HSE06 gained 0.01 eV at +1 and 0.01 eV at −1. With self-interaction taken out, the study in r²SCAN traps a hole 0.38 eV from the valence-band top, at a charge of 0. Methods can differ by half an eV or more on such a carrier, even on one structure.", "The levels on the other sites are only for information, and are from r²SCAN's energies in the first supercell, counted from HSE06's valence-band top. On Se1 it costs 0.02 eV more in mid-gap, and has (0/−1) shallow, about 0.071 eV from the valence-band top by a hydrogen-like model. On Se3 it costs 0.18 eV more in mid-gap, and has (0/−1) shallow, about 0.071 eV from the valence-band top by a hydrogen-like model.", "These further numbers aren't settled. A state at a charge of 0 isn't counted, since a carrier is bound less than in r²SCAN with its self-interaction taken out. If it is counted, then by HSE06's own states, at +1, 0 and −1, (0/−1) lies 0.29 eV above the valence-band top.", "No starting structure put a second hole into the first one's distortion, so a state with two may lie lower than any here, which would deepen its level or add one.", "Another form of this crystal is 4 meV per atom lower, so this one may be unstable to a distortion that this supercell can't hold."]}, "run_times": {"this_property": ["Our DFT code, r²SCAN single point (16 atoms, 36 k-points): 20 s on 4 vCPUs (AMD EPYC).", "Our DFT code, HSE06 single point with band energies (16 atoms, 54 k-points, bands at 3 k-points): 4.3 min on 16 vCPUs (AMD EPYC).", "Our DFT code, r²SCAN single point with band energies (16 atoms, 54 k-points, bands at 4 k-points): 31 s on 4 vCPUs (Intel Xeon).", "Our DFT code, r²SCAN DFPT Γ-point phonons, permittivity and Born charges with their ground state (16 atoms, 72 k-points, further k-points of its own for the field's response): 24 min on 4 vCPUs (Intel Xeon Platinum 8259CL).", "pydefect, finite-size charge corrections, 60 runs: 1 to 4 s each on 4 vCPUs, summing to 2.3 min.", "Its runs, timed or not, include those on the perfect crystal, and the semilocal search for the defect's structures."]}}